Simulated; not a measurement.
{"formula": "C12H12Cl2CoN2", "space_group": "P-1", "property": "orbital make-up of the electronic states", "method": {"name": "r²SCAN+rVV10, with Löwdin's projections of the states", "program": "our DFT code", "known_error": "In our tests on 61 crystals, our DFT code and VASP agreed within 0.05 eV on a centre and 1 point on a share nine times in ten, but another choice of orbitals often changes a share by 10 to 60% of itself, and typically moves a centre by 0.1 eV, or by 0.3 for an early metal's d and 0.7 for a metal's p."}, "notes": ["Our DFT code projects the states on free atoms' orbitals, made orthogonal by Löwdin's method, and our own script averages over energy, so counts and shares are approximate.", "A shell's centre is the mean energy of the middle 80% of its filled states, over all its element's atoms, and its marks are the means around their 10% and 90% points. Its count includes its share of the bonds, so a formally empty shell has one too.", "Energies are from the valence-band top, and states are counted down to −12 eV. A shell may have gaps between its marks, so its centre is a mean and needn't be a level. Weight in a distant band can pull a mark far out, and the centre too.", "The shares of the highest filled and the lowest empty state are means over any states that are degenerate with them. Those within 0.3 eV can differ, since a flatter band nearby can outweigh that state.", "The rest of the states lies in shells that aren't named, such as most elements' outer s, or in no orbital, as between the atoms. Most metals' empty p shells aren't projected on, so their neighbours' counts and shares take in part of that weight.", "The remaining notes are on the crystal's structure and ground state.", "Without a U, the gap in r²SCAN+rVV10 of a compound with moments on an open d shell can be several times too narrow.", "r²SCAN+rVV10 can choose the wrong magnetic order, or give one to a crystal that really has none."], "caution": "Some of these results are doubtful; see the notes after them.", "values": {"filled_shells": {"N 2p": {"electrons_per_atom": 3.6, "centre_eV": -5.56, "lower_mark_eV": -10.5, "upper_mark_eV": -2.2}, "H 1s": {"electrons_per_atom": 0.7, "centre_eV": -6.29, "lower_mark_eV": -10.3, "upper_mark_eV": -3.5}, "Co 3d": {"electrons_per_atom": 7.3, "centre_eV": -2.0, "lower_mark_eV": -4.5, "upper_mark_eV": -0.1}, "C 2p": {"electrons_per_atom": 2.8, "centre_eV": -5.56, "lower_mark_eV": -9.9, "upper_mark_eV": -2.2}, "Cl 3p": {"electrons_per_atom": 5.7, "centre_eV": -2.33, "lower_mark_eV": -3.9, "upper_mark_eV": -1.0}}, "shares_within_0.3_eV_of_the_valence_band_top_percent": {"Co 3d": 79, "Cl 3p": 15, "C 2p": 4, "the rest": 1}, "shares_within_0.3_eV_of_the_conduction_band_bottom_percent": {"Co 3d": 73, "C 2p": 10, "Cl 3p": 9, "N 2p": 2, "H 1s": 1, "the rest": 5}, "shares_of_the_highest_filled_state_percent": {"Co 3d": 78, "Cl 3p": 19, "C 2p": 2, "the rest": 1}, "shares_of_the_lowest_empty_state_percent": {"Co 3d": 68, "C 2p": 14, "Cl 3p": 9, "N 2p": 3, "H 1s": 1, "the rest": 5}}, "structure": {"cell": {"a": 5.283, "b": 8.732, "c": 13.589, "alpha": 86.93, "beta": 82.76, "gamma": 86.62}, "sites": [["N", "2i", 0.1401, 0.1797, 0.334], ["N", "2i", 0.2311, 0.8844, 0.1849], ["H", "2i", 0.0225, 0.9602, 0.8768], ["H", "2i", 0.0172, 0.7151, 0.7853], ["H", "2i", 0.0476, 0.7676, 0.4248], ["H", "2i", 0.1646, 0.5575, 0.9065], ["H", "2i", 0.2258, 0.1553, 0.9612], ["H", "2i", 0.2686, 0.0853, 0.4627], ["H", "2i", 0.2659, 0.4171, 0.9929], ["H", "2i", 0.2853, 0.5032, 0.1595], ["H", "2i", 0.3106, 0.5045, 0.423], ["H", "2i", 0.342, 0.5579, 0.6844], ["H", "2i", 0.467, 0.7142, 0.2406], ["H", "2i", 0.4672, 0.3565, 0.5701], ["Co", "2i", 0.3897, 0.0511, 0.2465], ["C", "2i", 0.012, 0.6567, 0.0923], ["C", "2i", 0.0291, 0.7221, 0.705], ["C", "2i", 0.0411, 0.9198, 0.1296], ["C", "2i", 0.0479, 0.7511, 0.5045], ["C", "2i", 0.0724, 0.1898, 0.9173], ["C", "2i", 0.0992, 0.4652, 0.9596], ["C", "2i", 0.1294, 0.1656, 0.4335], ["C", "2i", 0.2095, 0.6207, 0.1504], ["C", "2i", 0.2115, 0.6345, 0.6474], ["C", "2i", 0.2243, 0.6478, 0.5442], ["C", "2i", 0.3129, 0.7364, 0.1952], ["C", "2i", 0.4158, 0.5594, 0.475], ["Cl", "2i", 0.3476, 0.069, 0.6556], ["Cl", "2i", 0.4771, 0.7901, 0.8813]], "relaxed_in": "r²SCAN+rVV10", "starting_structure": "a measured one from the Crystallography Open Database"}, "ground_state": {"method": "r²SCAN+rVV10", "program": "our DFT code", "energy_above_hull_meV_per_atom": 182, "magnetic_order": "antiferromagnetic", "kind_of_order_is_decided_in_this_method": false}, "notes_on_the_results": {"notes": ["What a shell has below the lowest energy that is counted, as in the 2s bands of N, O and F, is left out, so its count can be short. That limit may run through a band here, so the marks and centres of N 2p and H 1s may depend on it.", "The remaining notes are on the crystal's structure and ground state.", "Its volume ends 6% smaller than in the measured structure from which it began. The calculation leaves out thermal and zero-point expansion.", "The magnetic order is undecided, since the lowest states are too close to rank with confidence."]}, "run_times": {"this_property": ["Our DFT code, r²SCAN+rVV10 single point with density of states (58 atoms, 45 k-points, 385-point k-mesh for the density of states, spin-polarised): 12 min on 16 vCPUs (AMD EPYC)."]}}